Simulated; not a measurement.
{"material": "I4/mmm WSi₂(001) on Pm-3m YPd₃(100)", "family": "joints between two conductors", "design": {"substrate": "YPd3", "film": "WSi2", "fit": 1}, "method": "One abrupt interface between two stoichiometric slabs in vacuum, at 0 K, with the film strained to the substrate. Indices are on the axes of each space group's standard setting. Each crystal was relaxed beforehand in r²SCAN+rVV10 in VASP. The learned potential PET-MAD ranked its faces and endings, and with D3 chose the arrangement, and but for magnetic metals and some other magnets set the film's thinning and inner displacements and each slab's far face, which DFT holds as they are. r²SCAN+rVV10 in our DFT code (PAW, 480 eV, dipole correction) relaxed up to 6 Å on each side of the interface, and the same atoms of each slab alone, for up to three pairs of endings. The values are those of the pair with the highest work of separation less the cost of its two cuts, which is the potential's less what the bare slabs gain in DFT.", "check_against_measurements": {"summary": "The works were compared with published values for 30 pairs. The 6 pairs of solid elements, whose values rest on estimated surface energies, were 0.27 J/m² off (root mean square), but the 24 of a metal on a carbide, nitride or boride, mostly measured as liquid drops and then raised by 28% (the median by which the solid metals' calculated surface energies exceed their liquids' measured surface tensions), were 1.3 J/m² too high on average, and their differences hardly beat predicting none (1.15 against 1.26 J/m²). The work functions of 41 faces, nearly all of elements, were 0.31 eV off, and 0.11 eV too low on average. Works between other compounds, and the distance, are unchecked. About a fifth of the library was added after this comparison: most of its magnets, ordered alloys and semimetals, every crystal of over 24 atoms, and those with Pr, Nd or a noble gas.", "properties": {"work of separation": {"bar": "missed, with an error in a change of 1.18 J/m², against a bar of 0.45 and 1.44 for predicting no change", "least_change_taken_as_resolved": "1.45 J/m²"}, "contact potential": {"bar": "missed, with an error in a change of 0.41 eV, against a bar of 0.30 and 0.82 for predicting no change", "least_change_taken_as_resolved": "0.45 eV"}}}, "warnings": ["Nothing tests how far the two crystals would react in time, or whether this interface could be grown. Other faces, endings or oxygen contents can give very different values."], "substrate": {"formula": "YPd3", "space_group": "Pm-3m", "lattice_lengths_A": [4.083, 4.083, 4.083], "face": "(100)", "cells_in_the_ending": 1, "outer_planes_before_relaxing": "Pd₂, YPd at 2.0 Å", "on_the_relaxed_bare_face": "each element's outermost atom lies at a depth of 0.0 Å for Pd and 1.9 Å for Y", "bare_work_function_eV": 4.77}, "film": {"formula": "WSi2", "space_group": "I4/mmm", "lattice_lengths_A": [3.204, 3.204, 7.795], "face": "(001)", "cells_in_the_ending": 1, "outer_planes_before_relaxing": "Si, W at 1.3 Å, Si at 2.6 Å", "on_the_relaxed_bare_face": "each element's outermost atom lies at a depth of 0.0 Å for Si and 1.2 Å for W", "note": "The lattice lengths are the unstrained crystal's, and the bare levels the strained film's.", "bare_work_function_eV": 4.62}, "fit": "8 cells of WSi₂(001) on 5 of YPd₃(100), with [1-10] along [012], in 83.4 Å² and 132 atoms; the film is strained by +0.8% and +0.8% in the plane and −0.1% along its normal", "values": {"work_of_separation_J_per_m2": 4.27, "shortest_distance_across_A": 2.24, "contact_potential_eV": -0.15}, "standard_errors": {}, "definitions": {"work_of_separation_J_per_m2": "The energy to part the interface into two relaxed slabs, with the film still strained.", "shortest_distance_across_A": "The shortest distance between an atom of the substrate and one of the film.", "contact_potential_eV": "The film's work function less the substrate's, on the bare faces that join."}, "search": ["the learned potential PET-MAD, with D3's dispersion, relaxed 32 placings of 2 pairs of endings, and has a work of separation of 4.26 J/m² for this one", "YPd₃ ends, before relaxing and in one cell of its face, in Pd₂, YPd at 2.0 Å", "WSi₂ ends, before relaxing and in one cell of its face, in Si, W at 1.3 Å, Si at 2.6 Å"], "other_endings": ["in the same DFT with YPd₃ ending in YPd, Pd₂ at 2.0 Å, which ranks 1.26 J/m² behind: contact potential +0.97 eV and work of separation 2.98 J/m², with a bare work function of 3.66 eV for YPd₃ and Si–Pd nearest across (its joined cell's furthest atom, of Si, moved 0.33 Å)"], "bonding": "shortest distance across 2.24 Å (Si–Pd, the film's atom first); contacts within 1.17 times their covalent radii and 0.7 Å of both atoms' shortest: Si–Pd 28.8 per nm² at 2.24–2.56 Å, W–Pd 2.4 per nm² at 2.94–2.95 Å", "structure": {"cell_A": [[4.083, 8.166, 0.0], [-8.166, 4.083, 0.0], [0.0, 0.0, 35.84]], "symbols": "Y Pd Pd Pd Y Pd Pd Pd Y Pd Pd Pd Y Pd Pd Pd Y Pd Pd Pd Y Pd Pd Pd Y Pd Pd Pd Y Pd Pd Pd Y Pd Pd Pd Y Pd Pd Pd Y Pd Pd Pd Y Pd Pd Pd Y Pd Pd Pd Y Pd Pd Pd Y Pd Pd Pd Si W Si Si W Si Si W Si Si W Si Si W Si Si W Si Si W Si Si W Si Si W Si Si W Si Si W Si Si W Si Si W Si Si W Si Si W Si Si W Si Si W Si Si W Si Si W Si Si W Si Si W Si Si W Si Si W Si Si W Si", "substrate_atoms": 60, "positions_from_the_learned_potential_A": [[-4.08, 4.09, 6.81], [-2.04, 6.12, 7.05], [-4.08, 6.13, 8.89], [-2.04, 4.08, 8.89], [-4.09, 4.08, 10.96], [-2.04, 6.13, 10.96], [-4.07, 6.13, 13.01], [-2.04, 4.09, 13.0], [-4.08, 4.14, 15.03], [-1.98, 6.1, 15.04], [-3.82, 6.53, 17.19], [-2.04, 4.08, 17.27], [-4.08, 8.17, 6.81], [-2.04, 10.21, 7.05], [-4.08, 10.21, 8.89], [-2.04, 8.17, 8.89], [-4.09, 8.17, 10.96], [-2.04, 10.21, 10.96], [-4.08, 10.21, 12.96], [-2.04, 8.15, 12.99], [-4.08, 8.2, 15.0], [-2.09, 10.2, 14.96], [-4.11, 10.21, 17.24], [-1.5, 7.78, 17.32], [0.0, 0.0, 6.81], [-6.13, 6.12, 7.05], [-0.0, 2.04, 8.89], [-6.13, 4.08, 8.89], [4.08, 8.17, 10.96], [-6.13, 6.13, 10.96], [-0.02, 2.04, 13.01], [-6.12, 4.09, 12.99], [-4.09, 12.22, 14.99], [-6.13, 6.12, 14.98], [-0.25, 1.64, 17.17], [-5.81, 4.69, 17.34], [0.0, 4.09, 6.81], [2.04, 6.12, 7.05], [-0.0, 6.13, 8.89], [2.04, 4.08, 8.89], [-0.0, 4.08, 10.96], [2.04, 6.13, 10.96], [0.01, 6.11, 13.0], [2.04, 4.08, 12.99], [-0.0, 4.03, 15.03], [2.09, 6.12, 14.96], [0.55, 5.93, 17.2], [1.74, 3.49, 17.34], [0.0, 8.17, 6.81], [-2.04, 2.04, 7.05], [-4.08, 2.04, 8.89], [2.04, 8.17, 8.89], [-0.0, 8.17, 10.96], [-2.04, 2.04, 10.96], [-4.09, 2.06, 13.0], [2.04, 8.18, 12.99], [0.0, 8.17, 14.96], [-2.1, 2.07, 15.04], [-0.56, 10.41, 17.2], [1.51, 8.56, 17.32], [-7.14, 4.09, 29.03], [-1.02, 1.03, 27.78], [-7.14, 4.09, 26.52], [-1.02, 1.03, 25.22], [-7.14, 4.09, 23.94], [-1.02, 1.02, 22.64], [-7.14, 4.12, 21.31], [-1.05, 1.04, 20.09], [-7.44, 3.96, 18.72], [-5.1, 8.17, 29.03], [1.02, 5.11, 27.78], [-5.1, 8.17, 26.52], [1.02, 5.11, 25.22], [-5.1, 8.17, 23.94], [1.03, 5.11, 22.64], [-5.11, 8.14, 21.31], [1.04, 5.08, 20.09], [-4.81, 8.29, 18.73], [-2.04, 9.19, 29.03], [-4.08, 10.21, 27.78], [-2.04, 9.19, 26.52], [-4.08, 10.21, 25.22], [-2.04, 9.19, 23.94], [-4.08, 10.21, 22.67], [-2.01, 9.18, 21.31], [-4.08, 10.21, 20.17], [-2.19, 9.43, 18.74], [-3.06, 2.05, 29.03], [-5.1, 3.07, 27.78], [-3.06, 2.05, 26.52], [-5.1, 3.07, 25.22], [-3.06, 2.05, 23.94], [-5.11, 3.07, 22.64], [-3.1, 2.02, 21.33], [-5.12, 3.09, 20.09], [-2.94, 2.22, 18.79], [-4.08, 5.11, 29.03], [-6.12, 6.13, 27.78], [-4.08, 5.11, 26.52], [-6.12, 6.13, 25.22], [-4.08, 5.11, 23.94], [-6.12, 6.13, 22.63], [-4.1, 5.14, 21.34], [-6.12, 6.13, 20.06], [-3.95, 4.95, 18.83], [-1.01, 6.13, 29.03], [-3.06, 7.15, 27.78], [-1.02, 6.13, 26.52], [-3.06, 7.15, 25.22], [-1.02, 6.13, 23.94], [-3.05, 7.15, 22.64], [-0.98, 6.15, 21.33], [-3.03, 7.14, 20.09], [-1.15, 5.95, 18.78], [2.05, 7.15, 29.03], [0.0, 8.17, 27.78], [2.05, 7.15, 26.52], [0.0, 8.17, 25.22], [2.04, 7.15, 23.94], [0.0, 8.17, 22.62], [2.01, 7.17, 21.31], [0.0, 8.17, 20.03], [2.18, 6.92, 18.75], [0.01, 3.07, 29.03], [-2.04, 4.09, 27.78], [0.0, 3.07, 26.52], [-2.04, 4.09, 25.22], [0.0, 3.07, 23.94], [-2.04, 4.09, 22.68], [0.03, 3.03, 21.34], [-2.04, 4.09, 20.2], [-0.13, 3.22, 18.83]], "relaxed_positions_A": [[-4.08, 4.09, 6.81], [-2.04, 6.12, 7.05], [-4.08, 6.13, 8.89], [-2.04, 4.08, 8.89], [-4.09, 4.08, 10.96], [-2.04, 6.13, 10.96], [-4.09, 6.13, 13.0], [-2.04, 4.08, 12.99], [-4.08, 4.08, 14.99], [-2.02, 6.09, 15.03], [-4.15, 6.4, 17.13], [-2.04, 4.08, 17.22], [-4.08, 8.17, 6.81], [-2.04, 10.21, 7.05], [-4.08, 10.21, 8.89], [-2.04, 8.17, 8.89], [-4.09, 8.17, 10.96], [-2.04, 10.21, 10.96], [-4.08, 10.21, 12.97], [-2.04, 8.16, 12.99], [-4.07, 8.18, 14.97], [-2.09, 10.2, 15.01], [-4.09, 10.21, 17.18], [-1.9, 7.83, 17.24], [0.0, 0.0, 6.81], [-6.13, 6.12, 7.05], [-0.0, 2.04, 8.89], [-6.13, 4.08, 8.89], [4.08, 8.17, 10.96], [-6.13, 6.13, 10.96], [-0.0, 2.04, 13.0], [-6.13, 4.09, 13.0], [-4.1, 12.24, 14.97], [-6.13, 6.13, 15.06], [0.07, 1.76, 17.13], [-5.84, 4.28, 17.27], [0.0, 4.09, 6.81], [2.04, 6.12, 7.05], [-0.0, 6.13, 8.89], [2.04, 4.08, 8.89], [-0.0, 4.08, 10.96], [2.04, 6.13, 10.96], [0.01, 6.12, 13.0], [2.04, 4.08, 13.0], [-0.0, 4.08, 14.99], [2.09, 6.13, 15.01], [0.34, 6.16, 17.14], [1.75, 3.88, 17.27], [0.0, 8.17, 6.81], [-2.04, 2.04, 7.05], [-4.08, 2.04, 8.89], [2.04, 8.17, 8.89], [-0.0, 8.17, 10.96], [-2.04, 2.04, 10.96], [-4.09, 2.04, 13.0], [2.03, 8.18, 12.99], [-0.0, 8.17, 15.0], [-2.06, 2.08, 15.03], [-0.34, 10.17, 17.14], [1.9, 8.5, 17.23], [-7.14, 4.08, 29.01], [-1.02, 1.02, 27.75], [-7.14, 4.08, 26.5], [-1.02, 1.02, 25.2], [-7.15, 4.08, 23.91], [-1.03, 1.02, 22.62], [-7.11, 4.12, 21.27], [-1.05, 1.03, 20.06], [-7.54, 3.97, 18.69], [-5.1, 8.17, 29.01], [1.02, 5.1, 27.75], [-5.1, 8.17, 26.5], [1.02, 5.1, 25.2], [-5.1, 8.17, 23.91], [1.02, 5.1, 22.62], [-5.14, 8.13, 21.27], [1.02, 5.09, 20.06], [-4.7, 8.28, 18.69], [-2.04, 9.19, 29.01], [-4.08, 10.21, 27.75], [-2.04, 9.19, 26.5], [-4.08, 10.21, 25.2], [-2.04, 9.19, 23.91], [-4.08, 10.21, 22.65], [-2.01, 9.16, 21.27], [-4.08, 10.21, 20.13], [-2.16, 9.57, 18.65], [-3.06, 2.04, 29.01], [-5.1, 3.06, 27.75], [-3.06, 2.04, 26.5], [-5.1, 3.06, 25.2], [-3.06, 2.04, 23.91], [-5.11, 3.07, 22.62], [-3.12, 2.03, 21.29], [-5.1, 3.08, 20.06], [-2.8, 2.18, 18.71], [-4.08, 5.1, 29.01], [-6.12, 6.12, 27.75], [-4.08, 5.1, 26.5], [-6.13, 6.12, 25.2], [-4.08, 5.1, 23.91], [-6.13, 6.13, 22.6], [-4.1, 5.17, 21.3], [-6.13, 6.13, 19.89], [-3.94, 4.85, 18.75], [-1.02, 6.12, 29.01], [-3.06, 7.15, 27.75], [-1.02, 6.12, 26.5], [-3.06, 7.14, 25.2], [-1.02, 6.13, 23.91], [-3.06, 7.15, 22.62], [-0.96, 6.14, 21.29], [-3.03, 7.14, 20.06], [-1.28, 5.99, 18.71], [2.04, 7.14, 29.01], [0.0, 8.17, 27.75], [2.04, 7.14, 26.5], [-0.0, 8.17, 25.2], [2.04, 7.15, 23.91], [-0.0, 8.17, 22.6], [2.01, 7.18, 21.27], [-0.0, 8.17, 19.92], [2.15, 6.77, 18.66], [0.0, 3.06, 29.01], [-2.04, 4.08, 27.75], [0.0, 3.06, 26.5], [-2.04, 4.08, 25.2], [-0.0, 3.06, 23.91], [-2.04, 4.08, 22.66], [0.02, 3.0, 21.3], [-2.04, 4.08, 20.15], [-0.14, 3.32, 18.75]], "largest_force_eV_per_A": 0.028}, "run_times": ["structure search with the learned potential PET-MAD and D3 (132 atoms): 322 s on 16 vCPUs (AMD EPYC).", "r²SCAN+rVV10 relaxation of a slab in our DFT code, 5 runs (60 to 132 atoms): 30 to 730 s each on 16 vCPUs (AMD EPYC, Intel Xeon).", "r²SCAN+rVV10 single point of a slab in our DFT code, 5 runs (60 to 132 atoms): 57 to 361 s each on 16 vCPUs (AMD EPYC, Intel Xeon)."]}